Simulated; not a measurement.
{"formula": "Cs2ZrMo3O12", "space_group": "C2/c", "property": "orbital make-up of the electronic states", "method": {"name": "r²SCAN, with Löwdin's projections of the states", "program": "our DFT code", "known_error": "In our tests on 61 crystals, our DFT code and VASP agreed within 0.05 eV on a centre and 1 point on a share nine times in ten, but another choice of orbitals often changes a share by 10 to 60% of itself, and typically moves a centre by 0.1 eV, or by 0.3 for an early metal's d and 0.7 for a metal's p."}, "notes": ["Our DFT code projects the states on free atoms' orbitals, made orthogonal by Löwdin's method, and our own script averages over energy, so counts and shares are approximate.", "A shell's centre is the mean energy of the middle 80% of its filled states, over all its element's atoms, and its marks are the means around their 10% and 90% points. Its count includes its share of the bonds, so a formally empty shell has one too.", "What a shell has below the lowest energy that is counted, as in the 2s bands of N, O and F, is left out, so its count can be short.", "Energies are from the valence-band top, and states are counted down to −12 eV, or −17 for Cs 5p. A shell may have gaps between its marks, so its centre is a mean and needn't be a level. Weight in a distant band can pull a mark far out, and the centre too.", "The shares of the highest filled and the lowest empty state are means over any states that are degenerate with them. Those within 0.3 eV can differ, since a flatter band nearby can outweigh that state.", "The rest of the states lies in shells that aren't named, such as most elements' outer s, or in no orbital, as between the atoms. Most metals' empty p shells aren't projected on, so their neighbours' counts and shares take in part of that weight.", "The empty d shell of Cs isn't projected on, so the other atoms' shares take in part of that weight.", "These states are calculated without spin–orbit coupling, which would split Cs 5p.", "The remaining notes are on the crystal's structure and ground state.", "In a wide-gap oxide of Ti, V, Nb, Ta, Mo or W, the gap in r²SCAN is typically 0 to 15% below the measured edge of absorption, by our tests."], "values": {"filled_shells": {"Cs 5p": {"electrons_per_atom": 6.0, "centre_eV": -5.42, "lower_mark_eV": -5.5, "upper_mark_eV": -4.4}, "Zr 4d": {"electrons_per_atom": 1.7, "centre_eV": -3.0, "lower_mark_eV": -4.5, "upper_mark_eV": -1.3}, "Mo 4d": {"electrons_per_atom": 3.4, "centre_eV": -3.34, "lower_mark_eV": -4.3, "upper_mark_eV": -2.4}, "O 2p": {"electrons_per_atom": 4.8, "centre_eV": -1.7, "lower_mark_eV": -3.9, "upper_mark_eV": -0.2}}, "shares_within_0.3_eV_of_the_valence_band_top_percent": {"O 2p": 97, "the rest": 2}, "shares_within_0.3_eV_of_the_conduction_band_bottom_percent": {"Mo 4d": 46, "O 2p": 25, "Zr 4d": 24, "the rest": 5}, "shares_of_the_highest_filled_state_percent": {"O 2p": 98, "the rest": 2}, "shares_of_the_lowest_empty_state_percent": {"Mo 4d": 46, "Zr 4d": 29, "O 2p": 21, "the rest": 5}}, "structure": {"cell": {"a": 19.447, "b": 6.986, "c": 10.843, "beta": 105.52}, "sites": [["Cs", "8f", 0.1663, 0.4656, 0.0644], ["Zr", "4a", 0, 0, 0], ["Mo", "4e", 0, 0.6111, 0.25], ["Mo", "8f", 0.1311, 0.0966, 0.3207], ["O", "8f", 0.011, 0.2427, 0.8924], ["O", "8f", 0.074, 0.4672, 0.2684], ["O", "8f", 0.077, 0.1404, 0.4316], ["O", "8f", 0.0814, 0.0972, 0.1525], ["O", "8f", 0.1665, 0.1296, 0.8548], ["O", "8f", 0.2036, 0.2484, 0.3471]], "relaxed_in": "r²SCAN", "starting_structure": "a calculated one from the Materials Cloud three-dimensional crystals database, as copied in the data set Massive Atomic Diversity"}, "ground_state": {"method": "r²SCAN", "program": "our DFT code", "energy_above_hull_meV_per_atom": 0, "magnetic_order": "none"}, "notes_on_the_results": {"notes": ["The highest energy at which Cs 5p holds most of the states is −5.29 eV, and the next band begins 0.70 eV above that."]}, "run_times": {"this_property": ["Our DFT code, r²SCAN single point with density of states (36 atoms, 48 k-points, 486-point k-mesh for the density of states): 2.8 min on 16 vCPUs (AMD EPYC)."]}}